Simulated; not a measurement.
{"formula": "SrNi4GeP2", "space_group": "P4/mmm", "property": "orbital make-up of the electronic states", "method": {"name": "r²SCAN, with Löwdin's projections of the states", "program": "our DFT code", "known_error": "In our tests on 61 crystals, our DFT code and VASP agreed within 0.05 eV on a centre and 1 point on a share nine times in ten, but another choice of orbitals often changes a share by 10 to 60% of itself, and typically moves a centre by 0.1 eV, or by 0.3 for an early metal's d and 0.7 for a metal's p."}, "notes": ["Our DFT code projects the states on free atoms' orbitals, made orthogonal by Löwdin's method, and our own script averages over energy, so counts and shares are approximate.", "A shell's centre is the mean energy of the middle 80% of its filled states, over all its element's atoms, and its marks are the means around their 10% and 90% points. Its count includes its share of the bonds, so a formally empty shell has one too.", "Energies are from the Fermi level, and states are counted down to −12 eV, or −17 for Ge 4s, Ge 4p and P 3p. A shell may have gaps between its marks, so its centre is a mean and needn't be a level. Weight in a distant band can pull a mark far out, and the centre too.", "Densities of states are of both spins, and are converged to about 5%, except beside narrow peaks and in dips. Those at the Fermi level are averaged over about 0.1 eV, so beside a steep edge they take in its tail.", "The rest of the states lies in shells that aren't named, such as most elements' outer s, or in no orbital, as between the atoms. Most metals' empty p shells aren't projected on, so their neighbours' counts and shares take in part of that weight.", "The empty d shell of Sr is projected on for the shares, and not for the counts.", "The d shell of Sr is wide enough to take in part of the neighbours' states, so its weight at the Fermi level can be too high."], "values": {"filled_shells": {"Ni 3d": {"electrons_per_atom": 8.9, "centre_eV": -2.36, "lower_mark_eV": -4.3, "upper_mark_eV": -1.0}, "Ge 4s": {"electrons_per_atom": 1.5, "centre_eV": -9.77, "lower_mark_eV": -10.7, "upper_mark_eV": -4.7}, "Ge 4p": {"electrons_per_atom": 3.1, "centre_eV": -4.3, "lower_mark_eV": -5.9, "upper_mark_eV": -2.2}, "P 3p": {"electrons_per_atom": 4.1, "centre_eV": -3.99, "lower_mark_eV": -5.8, "upper_mark_eV": -0.7}}, "states_at_the_fermi_level_per_eV_per_atom": 0.66, "mean_states_per_eV_per_atom_in_ranges_from_the_fermi_level": {"−1.5 to 0 eV": 0.66, "−0.3 to 0 eV": 0.73, "0 to 0.3 eV": 0.6, "0 to 1.5 eV": 0.46}, "shares_at_the_fermi_level_percent": {"Ni 3d": 61, "P 3p": 20, "Ge 4p": 7, "Sr 4d": 4, "Ge 4s": 1, "the rest": 7}, "states_at_the_fermi_level_per_eV_per_atom_of_its_element": {"Sr 4d": 0.22, "Ni 3d": 0.8, "Ge 4s": 0.068, "Ge 4p": 0.35, "P 3p": 0.52}}, "structure": {"cell": {"a": 3.771, "c": 8.749}, "sites": [["Sr", "1a", 0, 0, 0], ["Ni", "4i", 0, 0.5, 0.3349], ["Ge", "1b", 0, 0, 0.5], ["P", "2h", 0.5, 0.5, 0.2047]], "relaxed_in": "r²SCAN", "starting_structure": "a calculated one from the Alexandria database"}, "ground_state": {"method": "r²SCAN", "program": "our DFT code", "energy_above_hull_meV_per_atom": 78, "magnetic_order": "none"}, "notes_on_the_results": {"notes": ["Within 1.5 eV of the Fermi level the density of states, per eV and atom and averaged over about 0.1 eV, is highest (1.49) at the lower end of that range. Within 1.5 eV of the Fermi level it is lowest (0.30) at the upper end of that range."]}, "run_times": {"this_property": ["Our DFT code, r²SCAN single point with density of states, 2 runs (8 atoms, 400 k-points, 2,312-point k-mesh for the density of states): 12 to 15 s each on 16 vCPUs (AMD EPYC).", "Of these, the runs added for the analysis of the shells (methods run: r²SCAN) used 4.0 vCPU-minutes.", "Of these, the runs added for the analysis of the Fermi level (methods run: r²SCAN) used 3.2 vCPU-minutes.", "A calculation may also rest on runs that weren't added for it."]}}